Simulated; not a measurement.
{"formula": "Ni(NO3)2·6H2O", "space_group": "P-1", "property": "magnetic ordering temperature, exchange couplings and magnons", "method": {"name": "r²SCAN+U+rVV10 (U = 2.4 eV on Ni) fit to collinear orders' energies, with a classical Monte Carlo", "program": "The DFT code and UppASD 6.0.2", "known_error": "On oxides and fluorides with a U it was mostly too low, and came within a quarter of the measured ordering temperature for 7 of 9 in our first test but only 1 of 11 in a second, where it gave 0.1 to 2 times the measured one, and it was far too high for a ferromagnetic iodide."}, "notes": ["These values belong to the calculated collinear order, which may well not be the real one, and another order would have others.", "The couplings are from the energies of collinear orders, with the relaxed crystal held. 16 runs were made, in cells of up to 108 atoms. The k-meshes have 12 to 24 points.", "The model leaves out anisotropy, which can hold a collinear order against a small gain.", "The Curie–Weiss temperature is much rougher than an ordering temperature, and can have the wrong sign where couplings compete.", "A coupling's neighbours are the number of such pairs that an atom of its first site has, on average.", "With the same couplings, quantum spins S would have mean-field and Curie–Weiss temperatures (S + 1)/S times as large as these classical ones.", "With a U the couplings and magnons may still be too strong. Classical spins order too low, which can hide that in the temperature.", "The remaining notes are on the crystal's structure and ground state.", "In our tests on oxides of divalent Mn or Ni, the gap in r²SCAN with a U was mostly too narrow, by up to 1.8 eV.", "r²SCAN+U+rVV10 can choose the wrong magnetic order, or give one to a crystal that really has none."], "caution": "Some of these results are doubtful; see the notes after them.", "values": {"neel_temperature_K": null, "mean_field_temperature_K": null, "curie_weiss_temperature_K": -0.58, "model_keeps_the_order": false, "magnon_bandwidth_meV": null, "mean_spins_with_what_they_induce_μB": {"Ni": 2.0}, "chief_couplings": [{"pair": "Ni–Ni", "distance_Å": 4.96, "neighbours": 1, "spins": "opposed", "J_meV": -0.01}, {"pair": "Ni–Ni", "distance_Å": 5.65, "neighbours": 2, "spins": "parallel", "J_meV": -0.02}, {"pair": "Ni–Ni", "distance_Å": 6.83, "neighbours": 1, "spins": "opposed", "J_meV": -0.01}, {"pair": "Ni–Ni", "distance_Å": 7.27, "neighbours": 1, "spins": "opposed", "J_meV": -0.01}, {"pair": "Ni–Ni", "distance_Å": 7.45, "neighbours": 1, "spins": "opposed", "J_meV": -0.09}, {"pair": "Ni–Ni", "distance_Å": 7.6, "neighbours": 2, "spins": "parallel", "J_meV": 0.0}]}, "structure": {"cell": {"a": 5.652, "b": 7.597, "c": 11.163, "alpha": 107.13, "beta": 97.64, "gamma": 100.55}, "sites": [["N", "2i", 0.0637, 0.2617, 0.3882], ["N", "2i", 0.2861, 0.0543, 0.1277], ["H", "2i", 0.0858, 0.7191, 0.3957], ["H", "2i", 0.1041, 0.8773, 0.3327], ["H", "2i", 0.1125, 0.1518, 0.887], ["H", "2i", 0.1876, 0.5995, 0.1921], ["H", "2i", 0.2433, 0.4007, 0.1328], ["H", "2i", 0.2731, 0.566, 0.9857], ["H", "2i", 0.2987, 0.6009, 0.6342], ["H", "2i", 0.3405, 0.691, 0.8997], ["H", "2i", 0.3247, 0.013, 0.6211], ["H", "2i", 0.3585, 0.0825, 0.8707], ["H", "2i", 0.3602, 0.1523, 0.5445], ["H", "2i", 0.5537, 0.5472, 0.6377], ["Ni", "2i", 0.3379, 0.3546, 0.7667], ["O", "2i", 0.036, 0.743, 0.3164], ["O", "2i", 0.1501, 0.7782, 0.5891], ["O", "2i", 0.1332, 0.4129, 0.3685], ["O", "2i", 0.1453, 0.1611, 0.1223], ["O", "2i", 0.2044, 0.888, 0.1234], ["O", "2i", 0.2014, 0.1496, 0.3868], ["O", "2i", 0.2477, 0.5675, 0.8975], ["O", "2i", 0.2842, 0.192, 0.8797], ["O", "2i", 0.2982, 0.5364, 0.1441], ["O", "2i", 0.3809, 0.5003, 0.6395], ["O", "2i", 0.4194, 0.1376, 0.6263], ["O", "2i", 0.485, 0.8881, 0.8616]], "relaxed_in": "r²SCAN+U+rVV10 (U = 2.4 eV on Ni)", "starting_structure": "a measured one from the Crystallography Open Database"}, "ground_state": {"method": "r²SCAN+U+rVV10", "program": "dft", "energy_above_hull_meV_per_atom": 0, "magnetic_order": "antiferromagnetic", "kind_of_order_is_decided_in_this_method": false}, "notes_on_the_results": {"notes": ["They are fitted to E = −Σ J e·e over pairs of unit vectors, so a positive J favours parallel spins. There are 7 couplings, out to 7.6 Å, which take in those of longer bonds. Of the couplings, 1 is too small to tell from none, and taken as none. The fit misses the energies by 0.00 meV per spin, where those energies span 0.14 meV per spin.", "All of one atom's couplings add up to: Ni +0.08 meV. In such a sum each counts as positive where it favours this order. In the model, parallel spins lie 0.11 meV per spin above this order, with the structure held.", "Cooled in UppASD, the model ends in another collinear order, 0.02 meV per spin below this order. That gain is 35.8% of the cooled state's energy. In that state the Ni–Ni pairs at 5.65 Å that are parallel in this order have a mean cosine of −1.00, and the Ni–Ni pairs at 6.83 Å that are opposed in this order have a mean cosine of +1.00.", "In a classical Monte Carlo (UppASD) the cooled state orders at 0.13 K, against 0.48 K in mean field. Since that state isn't the collinear order that was calculated, neither of its temperatures is given as a value.", "The remaining notes are on the crystal's structure and ground state.", "Its volume ends 8% smaller than in the measured structure from which it began. The calculation leaves out thermal and zero-point expansion.", "The magnetic order is undecided, since the lowest states are too close to rank with confidence."]}, "run_times": {"this_property": ["r²SCAN+U+rVV10 single point, 16 runs (spin-polarised): from 17 s (54 atoms, 24 k-points) to 65 s (108 atoms, 12 k-points) on 16 vCPUs (Intel Xeon), summing to 8.9 min.", "UppASD, classical Heisenberg Monte Carlo temperature scan with the model's ground state (2 spins and 8 couplings per cell, supercells of some thousands of spins): 28 s on 16 vCPUs (AMD EPYC).", "Together these used 2.5 vCPU-hours."]}}